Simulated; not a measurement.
{"formula": "Y4Fe3B6", "space_group": "C2/m", "property": "surface energy and work function", "of": {"face": "(1 1 0)", "terminations": ["half a plane of Y, with 2 B at 0.26 Å and Y at 0.51 Å beneath it as cut", "half a plane of Y, with Y at 1.01 Å, 2 B at 1.27 Å and Fe at 1.45 Å beneath it as cut"]}, "method": {"name": "r²SCAN on a slab", "program": "dft", "known_error": "In our r²SCAN tests on four faces of Fe and Ni, work functions were 0.25 to 1.0 eV too low, and Fe's mean surface energy matched measurement; other magnets' are untested."}, "notes": ["The slab was started in the crystal's magnetic order, and no other was tried at the face.", "The surface stress is rough: in our test on one face of a metal, it went from 0.8 to 1.9 N/m with the mesh and the thickness.", "The moments are sizes, for each element's outermost atoms, however deep those lie. Each is within a sphere whose radius is about 0.4 of its atom's shortest bond, so a change in that bond at the face changes the value by that alone.", "The cut leaves half of one plane on each side, and a face that ends in a whole plane can have very different values.", "The cut breaks 17.8 Y–B (2.64 to 2.65 Å), 16.5 Y–Fe (3.16 to 3.31 Å), 10.2 Y–Y (3.09 to 3.55 Å), 5.1 B–B (1.78 to 1.79 Å) and 5.1 Fe–B (2.17 to 2.18 Å) bonds per nm², for the two new faces together.", "The slab's two sides differ, so its energy and stress are their means, and any pair of numbers is in the order of the terminations.", "The slab is bare and stoichiometric. A learned potential (PET-OMat) chose its cut and starting positions, from which r²SCAN relaxed it, with its middle held. A reconstruction may have been missed, and no other thickness was tried.", "The remaining notes are on the crystal's structure and ground state.", "r²SCAN puts the magnetic metals Cr, Fe and Co too low in energy beside many of their compounds, so one that has been made can seem unstable, most of all where that element is among its competing phases.", "r²SCAN can give a metal moments that are too large, or that the real one lacks, and can choose the wrong order."], "caution": "The crystal's structure or ground state is in some doubt; see the notes after the results.", "structure": {"cell": {"a": 9.312, "b": 5.346, "c": 7.526, "beta": 105.2}, "sites": [["Y", "4i", 0.2244, 0, 0.769], ["Y", "4i", 0.4444, 0, 0.2318], ["Fe", "2a", 0, 0, 0], ["Fe", "4i", 0.1279, 0, 0.3315], ["B", "4h", 0, 0.1679, 0.5], ["B", "8j", 0.1669, 0.334, 0.5013]], "relaxed_in": "r²SCAN", "starting_structure": "a calculated one from the Materials Project", "slab": {"atoms": 78, "thickness_A": 13.8, "surface_cell": {"a": 8.19, "b": 10.19, "gamma": 109.5}}}, "values": {"mean_surface_energy_J_per_m2": 1.89, "work_function_eV": [2.89, 2.72], "mean_tensile_surface_stress_averaged_over_directions_N_per_m": 2.0, "outer_atoms_move_out_from_slab_middle_A": [{"Y": 0.06}, {"Y": 0.05}], "moment_within_spheres_of_topmost_atoms_μB": [{"Fe": 2.08}, {"Fe": 2.45}], "their_moment_within_spheres_in_the_crystal_μB": [{"Fe": 1.89}, {"Fe": 1.89}]}, "ground_state": {"method": "r²SCAN", "program": "dft", "energy_above_hull_meV_per_atom": 75, "magnetic_order": "antiferromagnetic"}, "notes_on_the_results": {"notes": ["Another cut of this face gives 1.82 J/m², as the mean of its two sides.", "Another cut of this face gives 1.92 J/m².", "The remaining notes are on the crystal's structure and ground state.", "The crystal's relaxation began in space group R-3m with 13 atoms in the primitive cell, and didn't keep that symmetry.", "Against the structure on which the magnetic orders were first compared, the lowest one's relaxation strains the crystal by up to 8.2% and shifts atoms by up to 0.31 Å."]}, "run_times": {"this_property": ["The learned potential PET-OMat, first guess at the structure, which DFT may not use (26 atoms): 10 s on 4 vCPUs (AMD EPYC).", "The learned potential PET-OMat, screening and relaxations of candidate slabs, 4 runs: from 1.7 min (at most 96 atoms, 1 face) to 5.2 min (at most 165 atoms, 7 faces) on 16 vCPUs (AMD EPYC), summing to 12 min.", "r²SCAN relaxation in a fixed cell, 6 runs (spin-polarised, cell with vacuum): from 96 s (52 atoms, 28 k-points, 5 steps) to 18 min (78 atoms, 20 k-points, 11 steps) on 16 vCPUs (AMD EPYC), summing to 47 min.", "r²SCAN single point, 9 runs (spin-polarised): from 2.0 min (26 atoms, 594 k-points) to 15 min (78 atoms, 42 k-points, cell with vacuum) on 16 vCPUs (AMD EPYC), summing to 59 min.", "Together these used 31 vCPU-hours.", "These runs were for 6 cuts of its faces together."]}}